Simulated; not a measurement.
{"formula": "HgCd2Te2Se", "space_group": "Cmc2_1", "property": "self-trapping of a carrier as a small polaron", "of": {"carrier": "electron"}, "method": {"name": "r²SCAN+rVV10 supercell at one k-point, searched from several distortions in PBEsol, with the carrier's self-interaction avoided by taking its energy from an orbital of the distorted, neutral cell and its forces from a run with a twentieth of it, and corrected for the cell's size", "program": "VASP 6.6.1, with our DFT code for the permittivities, and pydefect 0.10.1 for the correction", "known_error": "In 34 cases in oxides and halides, of which only three were free holes, it agreed with measurement on whether a carrier traps itself."}, "notes": ["A starting distortion around a single atom was calculated for Hg and Cd, and for no other element.", "The values leave out spin–orbit coupling.", "The remaining notes are on the crystal's structure and ground state.", "Without spin–orbit coupling, a narrow gap in r²SCAN+rVV10 of a compound of Sb, Te, Hg or Tl can be too wide as well as too narrow.", "With spin–orbit coupling a gap in r²SCAN+rVV10 is usually too narrow, so it needn't be nearer the real one than the gap without."], "structure": {"cell": {"a": 13.528, "b": 7.801, "c": 7.404}, "sites": [["Hg", "4a", 0, 0.1631, 0], ["Cd", "8b", 0.158, 0.3232, 0.4751], ["Te", "8b", 0.1656, 0.3336, 0.8561], ["Se", "4a", 0, 0.1575, 0.361]], "relaxed_in": "r²SCAN+rVV10", "starting_structure": "a calculated one from the Alexandria database"}, "values": {"trapping_energy_eV": 0.0}, "ground_state": {"method": "r²SCAN+rVV10", "program": "our DFT code", "energy_above_hull_meV_per_atom": 35, "magnetic_order": "none"}, "notes_on_the_results": {"notes": ["The supercell has 48 atoms, and its images lie 10.8 Å apart. In that cell, at one mean-value k-point, away from Γ, VASP relaxed two starting distortions with PBEsol, in which none bound the electron, and then the likeliest of them with r²SCAN+rVV10. In r²SCAN+rVV10, at that k-point, the undistorted cell's lowest empty orbital is 39% on Te, 24% on Hg, 20% on Se and 18% on Cd, counting only what lies within spheres about the atoms, which would miss much of it if it is s-like.", "No self-trapped electron was found. Held on and around one Hg (one with 2 Se and 2 Te neighbours), it costs 1.12 eV more than a free electron at the conduction-band bottom, and is on the verge of spreading out. So the trapping energy is given as 0. A large polaron, wider than the cell, isn't ruled out."]}, "run_times": {"this_property": ["Our DFT code, r²SCAN single point, 2 runs (12 atoms): 14 s (3×3×3 k-mesh) and 35 s (5×5×5 k-mesh) on 4 vCPUs (AMD EPYC).", "Our DFT code, r²SCAN single point with band energies (12 atoms, 72 k-points, bands at 76 k-points): 23 s on 16 vCPUs (AMD EPYC).", "Our DFT code, r²SCAN single point with band energies (12 atoms, 72 k-points, bands at 4 k-points): 23 s on 4 vCPUs (AMD EPYC).", "Our DFT code, r²SCAN DFPT Γ-point phonons, permittivity and Born charges with their ground state (12 atoms, 5×5×5 k-mesh, further k-points of its own for the field's response): 3.7 min on 16 vCPUs (AMD EPYC).", "pydefect, finite-size charge corrections, 2 runs: 2 to 5 s each on 4 vCPUs (AMD EPYC)."]}}